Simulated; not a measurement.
{"formula": "Ru3Al2Sn", "space_group": "P4/mmm", "property": "Mössbauer parameters", "of": {"nucleus": "119Sn"}, "method": {"name": "r²SCAN", "program": "dft", "known_error": "In our tests its isomer shifts missed 27 measured ones by 0.12 mm/s on average, and its splittings were typically a quarter off, and too large for tin(II)."}, "notes": ["The parameters are for atoms at rest. Velocities are for the γ ray of 23.87 keV. The splitting has the sign of eQVzz, for the excited level's tabulated quadrupole moment Q of −132 mb (Stone, IAEA, INDC(NDS)-0833, 2021).", "The isomer shift is against CaSnO₃ or SnO₂, from the density at the nucleus by a straight line that is fitted to the measured shifts of 27 sites. How well it ranks similar crystals hasn't been tested.", "Spin–orbit coupling is left out, which can move the gradients at and beside Sn. In our tests it moved some heavy elements' by next to nothing, and Bi's in Bi₂Se₃ by over half."], "values": {"sites": {"Sn": {"isomer_shift_mm_per_s": 1.09, "quadrupole_splitting_mm_per_s": 0.16, "Vzz_1e21_V_per_m2": -1.97, "asymmetry": 0, "Vzz_axis": "along c"}}}, "structure": {"cell": {"a": 3.063, "c": 9.139}, "sites": [["Ru", "1a", 0, 0, 0], ["Ru", "2g", 0, 0, 0.3225], ["Al", "2h", 0.5, 0.5, 0.1569], ["Sn", "1d", 0.5, 0.5, 0.5]], "relaxed_in": "r²SCAN", "starting_structure": "a calculated one from the Alexandria database"}, "ground_state": {"method": "r²SCAN", "program": "dft", "energy_above_hull_meV_per_atom": 29, "magnetic_order": "none"}, "notes_on_the_results": {"notes": ["By Löwdin's projections, Sn's valence shell holds 1.11 s and 2.58 p electrons, of which the p orbital along the axis of Vzz holds 0.87 electrons, and the two across it 0.86 each on average. These counts move charge from anions to cations, so they compare only between sites with like neighbours, and to about 0.03 electron. In our tests an imbalance of under 0.2 electron followed the gradient poorly. In a few test crystals an s electron was worth about +3.6 mm/s of shift, and a p electron −0.4."]}, "run_times": {"this_property": ["r²SCAN single point with electric field gradients (6 atoms, 4,704 k-points): 9 s on 16 vCPUs (AMD EPYC).", "r²SCAN single point with electric field gradients (6 atoms, 2,250 k-points): 15 s on 4 vCPUs (AMD EPYC).", "r²SCAN single point (6 atoms, 1,014 k-points): 11 s on 4 vCPUs (AMD EPYC).", "Together these used 4.1 vCPU-minutes."]}}